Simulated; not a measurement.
{"material": "amorphous SiO₂/largely crystalline HfO₂ with an oxide layer of 75% Y and 25% Rb", "family": "dipole layers between amorphous silica and largely crystalline hafnia", "design": {"dopant": "Y", "codopant": "Rb", "share": 25}, "added_cations_1e14_per_cm2": {"Rb": 1.81, "Y": 5.44}, "method": "Learned potentials made this structure. NEP89 quenched the two films, and PET-MAD relaxed them, and then, with every mass set to 25 u, melted the middle of the stack at 5000 K, held it at 3200 K for 4.5 ps, cooled it to 1400 K in 9 ps and then to 100 K, and relaxed it. r²SCAN at 500 eV (PAW, Γ point, dipole correction) then relaxed it for up to 12 steps, towards 0.12 eV/Å. Atoms tagged 0 stayed where the potentials put them, and those tagged 2 moved as one body. The undoped stacks' and crystalline oxides' values were calculated beforehand in the DFT code, with the same PAW files. A threshold shift is the vacuum step of a blank, which is the same stack with a layer of HfO₂, less this stack's.", "check_against_measurements": "This method missed its check: for six elements, differences between mean shifts were 0.32 V off, where 0.25 was allowed and predicting no change gives 0.44. That supports a large change's direction, and not its size. The other quantities are unchecked. No measured shift was compared for Rb. Measured with Y alone, in other stacks: −0.14 V for 0.1 nm of its oxide, and −0.22 V for 0.7 nm (Zheng et al., IEEE Transactions on Electron Devices, 2022).", "limits": "There is no silicon channel, gate metal or fixed charge, and the layer was put at the interface by hand. The potentials have no explicit long-range electrostatics. PET-MAD's energies favour large dipoles more than r²SCAN's do, so it probably exaggerates differences between layers. The slab's free faces can set its gap. The melt's height is fixed by an assumed volume for each oxide, which the added thickness mostly repeats.", "note": "This is one small glass. Its step scatters from glass to glass by 0.6 to 1.2 V, depending on the layer, so only the mean of many is a prediction. A state's shares are as the DFT code divides it among the atoms, and another division would give other shares.", "zero_of_the_shifts": "The blank only adds HfO₂ to HfO₂, which should shift nothing, yet its vacuum step lies 0.26 ± 0.05 V from that of the stack with no layer, for an unknown cause. So the zero of these shifts is unsure by about that much, and those from the blank were mostly more negative than the measured ones.", "threshold_shift_of_all_cells_V": {"mean": -1.014, "standard_error": 0.09, "cells": 125, "mean_from_the_stack_with_no_layer": -0.749}, "r2SCAN": {"vacuum_step_hafnia_less_silica_eV": -0.981, "slab_gap_eV": 4.099, "highest_filled_state_shares": {"Si": 0.01, "O": 0.94, "Hf": 0.01, "Y": 0.03, "Rb": 0.01}, "lowest_empty_state_shares": {"Si": 0.0, "O": 0.4, "Hf": 0.59, "Y": 0.01, "Rb": 0.0}, "threshold_shift_V": -0.392, "largest_force_left_eV_per_angstrom": 0.08, "dopants": {"Rb": {"effective_coordination_number": 5.46, "oxygen_bond_angstrom": 3.098, "share_of_its_oxygens_on_Si": 0.54, "share_of_its_oxygens_on_Hf": 0.38}, "Y": {"effective_coordination_number": 4.95, "oxygen_bond_angstrom": 2.259, "share_of_its_oxygens_on_Si": 0.27, "share_of_its_oxygens_on_Hf": 0.64}}, "Si_O_Si_bridges": 45, "oxygens_on_one_Si": 6, "O_O_bonds": 0}, "structure_from_the_learned_potentials": {"cell_angstrom": [10.5, 10.5, 29.0], "elements": "Si Si Si O Si O Si O O O O Si Si Si Si O O Si O Si Si O O Si O Si O O Si O O Si O Si O Si Si O Si Si Si O O O O O O O O Si O O O O Si O O O O O O O O O O O O O O O O O O Hf Hf O O O O O O O O O Hf O O O O O O O O Hf O O O Hf O Hf O O Hf O Hf Hf Hf O O O Hf O O Hf Hf O O Hf O O Hf Hf O O O Hf Hf O O Hf Hf O Hf O O O O Hf Hf O O Hf O O Y O Y Y O O Y O Y Rb Y O O O O O Rb O", "tags": "101111000111011101011101101001101000010001110000010101001001000001010111211112112111222122212111221211221122222222112222112121111211212112121221111111111111111111", "positions_angstrom": [[3.033, 6.447, 11.284], [4.583, 10.281, 6.039], [5.797, 5.731, 10.966], [8.714, 7.712, 10.259], [8.626, 8.421, 11.749], [7.976, 3.826, 10.03], [7.96, 3.932, 8.425], [3.571, 0.845, 5.281], [2.392, 4.998, 7.543], [0.627, 3.738, 13.37], [5.957, 6.69, 9.665], [9.8, 3.976, 14.363], [2.43, 1.911, 5.798], [1.911, 1.662, 11.065], [5.305, 2.78, 10.304], [2.853, 1.025, 9.848], [4.439, 0.126, 7.642], [0.901, 4.266, 11.813], [9.932, 1.533, 7.297], [8.47, 4.021, 11.629], [9.283, 0.964, 11.181], [4.583, 6.407, 11.859], [4.771, 2.489, 8.82], [0.888, 8.545, 11.877], [5.098, 4.331, 10.507], [3.667, 1.329, 8.444], [3.116, 6.369, 9.668], [2.744, 3.464, 5.37], [8.448, 7.494, 6.596], [7.31, 7.95, 12.5], [2.588, 1.588, 12.495], [3.612, 7.319, 6.326], [2.096, 5.33, 11.964], [7.721, 10.218, 5.858], [0.664, 5.128, 5.677], [2.115, 6.365, 8.375], [6.062, 6.389, 8.065], [8.74, 2.336, 11.86], [2.249, 4.91, 5.918], [8.604, 1.15, 8.151], [9.87, 1.815, 5.694], [0.403, 1.009, 11.237], [9.636, 5.33, 15.314], [0.505, 8.743, 10.244], [9.361, 3.34, 5.356], [0.924, 1.578, 5.229], [7.606, 2.42, 7.966], [9.434, 7.773, 7.874], [8.337, 8.736, 5.556], [10.078, 7.682, 9.354], [4.711, 6.505, 7.204], [1.504, 3.215, 10.73], [7.852, 10.403, 7.47], [8.762, 10.071, 11.839], [9.651, 4.77, 6.1], [9.295, 4.494, 7.672], [0.641, 6.453, 9.075], [6.132, 10.405, 5.512], [3.072, 6.178, 5.27], [8.53, 4.26, 13.361], [4.128, 8.732, 5.74], [7.008, 7.414, 7.29], [8.808, 6.131, 5.766], [6.715, 4.896, 8.054], [2.352, 7.602, 7.336], [10.01, 7.782, 12.45], [8.712, 0.802, 5.114], [2.355, 7.808, 11.79], [2.51, 1.845, 7.425], [8.871, 0.825, 9.652], [7.118, 5.269, 11.822], [9.936, 4.763, 11.326], [8.707, 1.669, 23.812], [2.446, 6.852, 19.837], [7.966, 10.085, 19.759], [4.427, 3.23, 17.991], [4.874, 1.739, 20.186], [8.677, 3.42, 21.858], [2.25, 5.415, 16.42], [2.356, 0.578, 15.259], [1.022, 8.655, 23.886], [3.852, 6.861, 18.518], [9.675, 4.25, 17.866], [9.882, 5.148, 20.334], [4.831, 5.157, 22.342], [8.71, 8.662, 23.822], [8.674, 10.409, 21.866], [0.708, 6.881, 18.832], [5.951, 3.411, 22.046], [3.461, 1.662, 23.824], [8.68, 6.92, 21.857], [4.862, 5.112, 20.28], [0.707, 6.914, 22.057], [3.402, 3.338, 19.684], [6.196, 6.848, 17.645], [7.576, 5.479, 19.384], [3.462, 8.653, 23.812], [7.421, 6.911, 23.438], [2.268, 9.167, 19.482], [10.087, 5.166, 22.343], [10.079, 1.654, 20.223], [4.239, 8.314, 15.944], [7.415, 3.415, 23.438], [3.428, 6.891, 21.864], [9.198, 6.948, 19.649], [4.008, 10.347, 19.644], [10.087, 8.66, 22.355], [3.421, 10.414, 21.868], [3.422, 3.402, 21.858], [3.46, 5.148, 23.818], [10.088, 1.663, 22.35], [1.02, 1.664, 23.881], [1.018, 5.163, 23.876], [7.418, 10.413, 23.446], [5.966, 1.908, 18.209], [9.002, 6.892, 17.586], [0.699, 3.413, 22.06], [2.172, 10.409, 23.456], [6.272, 8.658, 23.87], [0.7, 10.41, 22.072], [8.718, 3.624, 19.521], [5.762, 6.799, 19.61], [6.266, 5.162, 23.868], [0.661, 7.836, 16.213], [8.708, 5.17, 23.809], [0.492, 5.919, 16.994], [7.606, 5.404, 17.159], [7.423, 8.114, 19.85], [7.226, 3.516, 17.782], [2.17, 6.905, 23.449], [0.833, 0.186, 19.579], [4.736, 8.496, 20.306], [4.83, 1.662, 22.348], [9.894, 8.946, 20.179], [6.268, 1.668, 23.871], [2.411, 1.453, 19.612], [6.092, 10.288, 19.007], [4.838, 8.657, 22.346], [9.365, 8.756, 16.303], [5.946, 10.412, 22.062], [7.798, 1.678, 19.253], [2.171, 3.409, 23.447], [5.953, 6.907, 22.047], [2.21, 4.9, 19.755], [7.679, 6.39, 13.959], [7.747, 8.075, 15.435], [8.972, 1.368, 16.781], [2.373, 9.552, 16.614], [6.635, 1.017, 16.536], [1.185, 9.682, 12.909], [6.014, 9.34, 16.875], [9.801, 2.615, 15.19], [0.828, 0.985, 13.962], [4.336, 2.452, 14.584], [4.293, 6.244, 16.461], [6.423, 5.403, 15.502], [0.416, 0.154, 17.702], [4.094, 0.03, 17.667], [8.391, 9.764, 17.781], [9.638, 10.422, 15.292], [4.418, 9.73, 12.531], [5.632, 1.759, 11.387]]}, "structure_after_r2SCAN": {"cell_angstrom": [10.5, 10.5, 29.0], "elements": "Si Si Si O Si O Si O O O O Si Si Si Si O O Si O Si Si O O Si O Si O O Si O O Si O Si O Si Si O Si Si Si O O O O O O O O Si O O O O Si O O O O O O O O O O O O O O O O O O Hf Hf O O O O O O O O O Hf O O O O O O O O Hf O O O Hf O Hf O O Hf O Hf Hf Hf O O O Hf O O Hf Hf O O Hf O O Hf Hf O O O Hf Hf O O Hf Hf O Hf O O O O Hf Hf O O Hf O O Y O Y Y O O Y O Y Rb Y O O O O O Rb O", "tags": "101111000111011101011101101001101000010001110000010101001001000001010111211112112111222122212111221211221122222222112222112121111211212112121221111111111111111111", "positions_angstrom": [[3.193, 6.494, 11.205], [4.583, 10.281, 6.039], [5.953, 5.673, 10.986], [8.825, 7.787, 10.298], [8.836, 8.501, 11.786], [8.076, 3.879, 10.014], [7.96, 3.932, 8.425], [3.571, 0.845, 5.281], [2.392, 4.998, 7.543], [0.93, 3.73, 13.233], [6.056, 6.647, 9.681], [10.164, 3.852, 14.275], [2.43, 1.911, 5.798], [2.042, 1.735, 11.006], [5.431, 2.703, 10.264], [2.883, 0.957, 9.815], [4.439, 0.126, 7.642], [1.098, 4.31, 11.695], [9.932, 1.533, 7.297], [8.632, 4.031, 11.6], [9.396, 1.033, 11.167], [4.715, 6.368, 11.821], [4.771, 2.489, 8.82], [1.108, 8.625, 11.698], [5.282, 4.241, 10.586], [3.667, 1.329, 8.444], [3.204, 6.354, 9.594], [2.744, 3.464, 5.37], [8.448, 7.494, 6.596], [7.59, 7.991, 12.623], [2.841, 1.69, 12.372], [3.612, 7.319, 6.326], [2.181, 5.47, 11.903], [7.721, 10.218, 5.858], [0.664, 5.128, 5.677], [2.115, 6.365, 8.375], [6.062, 6.389, 8.065], [8.772, 2.365, 11.838], [2.249, 4.91, 5.918], [8.604, 1.15, 8.151], [9.87, 1.815, 5.694], [0.501, 1.208, 11.178], [10.131, 5.124, 15.346], [0.626, 8.802, 10.099], [9.361, 3.34, 5.356], [0.924, 1.578, 5.229], [7.606, 2.42, 7.966], [9.434, 7.773, 7.874], [8.337, 8.736, 5.556], [10.132, 7.717, 9.326], [4.711, 6.505, 7.204], [1.771, 3.306, 10.611], [7.852, 10.403, 7.47], [8.956, 10.133, 11.86], [9.651, 4.77, 6.1], [9.295, 4.494, 7.672], [0.659, 6.454, 9.089], [6.132, 10.405, 5.512], [3.072, 6.178, 5.27], [8.868, 4.259, 13.345], [4.128, 8.732, 5.74], [7.008, 7.414, 7.29], [8.808, 6.131, 5.766], [6.715, 4.896, 8.054], [2.352, 7.602, 7.336], [10.278, 7.86, 12.381], [8.712, 0.802, 5.114], [2.581, 7.914, 11.617], [2.51, 1.845, 7.425], [8.938, 0.836, 9.647], [7.296, 5.262, 11.862], [10.102, 4.735, 11.235], [9.778, 1.436, 23.706], [3.41, 6.64, 19.788], [8.937, 9.866, 19.696], [5.404, 3.016, 17.895], [5.898, 1.53, 20.08], [9.748, 3.186, 21.752], [3.162, 5.144, 16.321], [3.166, 0.285, 15.006], [2.093, 8.422, 23.78], [4.832, 6.626, 18.498], [10.806, 3.968, 17.773], [10.912, 4.936, 20.226], [5.902, 4.924, 22.236], [9.781, 8.428, 23.716], [9.745, 10.175, 21.76], [1.711, 6.627, 18.695], [7.022, 3.177, 21.94], [4.532, 1.428, 23.718], [9.751, 6.686, 21.75], [5.931, 4.85, 20.174], [1.778, 6.68, 21.95], [4.389, 3.105, 19.611], [7.167, 6.708, 17.58], [8.609, 5.257, 19.238], [4.534, 8.419, 23.706], [8.492, 6.677, 23.332], [3.265, 8.902, 19.489], [11.158, 4.932, 22.237], [11.123, 1.42, 20.111], [5.168, 8.073, 15.849], [8.486, 3.181, 23.332], [4.499, 6.657, 21.758], [10.201, 6.737, 19.554], [5.0, 10.111, 19.54], [11.158, 8.427, 22.249], [4.492, 10.181, 21.761], [4.493, 3.168, 21.752], [4.532, 4.915, 23.712], [11.158, 1.429, 22.244], [2.091, 1.43, 23.774], [2.088, 4.93, 23.77], [8.489, 10.179, 23.34], [6.965, 1.735, 18.169], [9.966, 6.69, 17.505], [1.77, 3.179, 21.954], [3.243, 10.175, 23.35], [7.342, 8.425, 23.764], [1.771, 10.177, 21.966], [9.801, 3.422, 19.399], [6.773, 6.575, 19.534], [7.337, 4.928, 23.761], [1.566, 7.594, 16.058], [9.778, 4.936, 23.703], [1.416, 5.679, 16.903], [8.537, 5.232, 17.018], [8.439, 7.898, 19.787], [8.274, 3.299, 17.622], [3.241, 6.671, 23.343], [1.84, -0.074, 19.464], [5.791, 8.29, 20.206], [5.901, 1.429, 22.242], [10.927, 8.712, 20.071], [7.339, 1.434, 23.765], [3.432, 1.205, 19.524], [7.074, 10.106, 18.914], [5.91, 8.423, 22.239], [10.296, 8.556, 16.246], [7.017, 10.178, 21.956], [8.828, 1.469, 19.133], [3.242, 3.175, 23.341], [7.024, 6.674, 21.941], [3.232, 4.676, 19.732], [8.179, 6.383, 13.923], [8.606, 7.928, 15.443], [9.766, 1.195, 16.751], [3.29, 9.32, 16.439], [7.542, 0.8, 16.5], [1.436, 9.832, 12.624], [6.931, 9.101, 16.787], [10.256, 2.441, 15.015], [1.457, 0.926, 13.97], [5.022, 2.348, 14.938], [5.188, 6.03, 16.435], [7.144, 5.248, 15.499], [1.474, -0.146, 17.581], [4.998, -0.26, 17.559], [9.388, 9.566, 17.748], [10.486, 10.25, 15.281], [4.672, 9.838, 12.389], [5.899, 1.598, 11.201]]}, "run_times": ["melt and quench of 2 cells with the learned potential PET-MAD, 64 runs (162 atoms): 2,376 to 4,956 s each on 4 vCPUs (AMD EPYC, Intel Xeon).", "r²SCAN relaxation, 126 runs (162 atoms): 130 to 880 s each on 16 vCPUs (AMD EPYC, Intel Xeon).", "HSE06 single point, 4 runs (162 atoms): 788 to 1,684 s each on 16 vCPUs (Intel Xeon)."]}